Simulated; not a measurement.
{"formula": "Bi4Ge3O12", "space_group": "I-43d", "property": "the elastic constants, and the bulk, shear and Young's moduli", "method": {"name": "small strains, starting from the crystal as relaxed in PBE+D3", "program": "our DFT code", "run_in": "PBE+D3", "as_run": ["Our DFT code strained the relaxed crystal, in PBE+D3."], "in_general": "The cell is strained slightly along each independent direction, its atoms are relaxed, and the elastic constants are read from the stresses, in the ground state's own method and magnetic order. The moduli are Hill's means for a dense polycrystal at 0 K. They say how a perfect crystal gives at first, and nothing of when it yields or breaks. Our DFT code, VASP or ABINIT gives the forces and stresses, and our own scripts fit the constants to them. Outside our DFT code they also relax the atoms, and they correct VASP's stress for its cutoff."}, "notes": ["Our DFT code strained the relaxed crystal, in PBE+D3."], "values": {"bulk_modulus_in_GPa": 55, "shear_modulus_in_GPa": 42, "Young's_modulus_in_GPa": 101}, "structure": {"cell": {"a": 10.558}, "sites": [["Bi", "16c", 0.0849, 0.0849, 0.0849], ["Ge", "12a", 0.375, 0, 0.25], ["O", "48e", 0.0401, 0.1254, 0.6775]], "relaxed_in": "PBE+D3", "starting_structure": "a measured one from the Crystallography Open Database"}, "notes_on_the_results": {"notes": ["Elastic constants in GPa (atoms relaxed under strains of about 1%): C₁₁ = 116, C₁₂ = 25.1, C₄₄ = 40.5.", "A polycrystal, by Hill's mean: bulk modulus 55.5 GPa, shear modulus 42.4 GPa, Young's modulus 101 GPa, Poisson's ratio 0.20."]}, "run_times": {"this_calculation": ["Our DFT code, PBE+D3 relaxation in a fixed cell for the elastic constants, 3 runs (38 atoms, 32 k-points): from 10 s (2 steps) to 66 s (6 steps) on 16 vCPUs (AMD EPYC), summing to 2.2 min."]}}